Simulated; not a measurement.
{"formula": "K2Sn2O3", "space_group": "R-3m", "property": "Mössbauer parameters", "of": {"nucleus": "119Sn"}, "method": {"name": "r²SCAN", "program": "dft", "known_error": "In our tests its isomer shifts missed 27 measured ones by 0.12 mm/s on average, and its splittings were typically a quarter off, and too large for tin(II)."}, "notes": ["The parameters are for atoms at rest. Velocities are for the γ ray of 23.87 keV. The splitting has the sign of eQVzz, for the excited level's tabulated quadrupole moment Q of −132 mb (Stone, IAEA, INDC(NDS)-0833, 2021).", "The isomer shift is against CaSnO₃ or SnO₂, from the density at the nucleus by a straight line that is fitted to the measured shifts of 27 sites. How well it ranks similar crystals hasn't been tested.", "Spin–orbit coupling is left out, which can move the gradients at and beside Sn. In our tests it moved some heavy elements' by next to nothing, and Bi's in Bi₂Se₃ by over half.", "The remaining notes are on the crystal's structure and ground state.", "The gap in r²SCAN is typically 20 to 30% too narrow, by our tests.", "With spin–orbit coupling a gap in r²SCAN is usually too narrow, so it needn't be nearer the real one than the gap without."], "caution": "The crystal's structure or ground state is in some doubt; see the notes after the results.", "values": {"sites": {"Sn": {"isomer_shift_mm_per_s": 2.1, "quadrupole_splitting_mm_per_s": 1.85, "Vzz_1e21_V_per_m2": -22.4, "asymmetry": 0, "Vzz_axis": "along c"}}}, "structure": {"cell": {"a": 6.014, "c": 14.265}, "sites": [["K", "3a", 0, 0, 0], ["K", "3b", 0, 0, 0.5], ["Sn", "6c", 0, 0, 0.2416], ["O", "9d", 0.5, 0, 0.5]], "relaxed_in": "r²SCAN", "starting_structure": "a measured one from the Crystallography Open Database"}, "ground_state": {"method": "r²SCAN", "program": "dft", "energy_above_hull_meV_per_atom": 5, "magnetic_order": "none"}, "notes_on_the_results": {"notes": ["By Löwdin's projections, Sn's valence shell holds 1.45 s and 1.79 p electrons, of which the p orbital along the axis of Vzz holds 0.84 electrons, and the two across it 0.48 each on average. These counts move charge from anions to cations, so they compare only between sites with like neighbours, and to about 0.03 electron. In our tests such counts followed large changes of a gradient, but not always those of about 10%. In a few test crystals an s electron was worth about +3.6 mm/s of shift, and a p electron −0.4.", "The remaining notes are on the crystal's structure and ground state.", "The crystal lies 5 meV per atom above another structure of this formula, one from the Materials Project in space group I2_13."]}, "run_times": {"this_property": ["r²SCAN single point with electric field gradients (7 atoms, 7×7×7 k-mesh): 7 s on 4 vCPUs (AMD EPYC).", "r²SCAN single point (7 atoms, 7×7×7 k-mesh): 8 s on 4 vCPUs (AMD EPYC).", "Together these used 60 vCPU-seconds."]}}